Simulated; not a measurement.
{"formula": "Na2LaBiO4", "space_group": "P2/m", "property": "refractive index and optical absorption", "method": {"name": "r²SCAN by independent particles, moved to HSE06's gap, without excitons, local fields, phonons or spin–orbit coupling", "program": "dft", "known_error": "In our tests on 54 crystals with direct gaps over 1.2 eV, it missed the refractive index measured below the gap by 3% on average, while Abbe numbers were about a quarter too high, and absorption near the edge was often only half the measured."}, "notes": ["If p, d or f levels of Bi form a band edge, spin–orbit coupling mixes them, which can shrink the spread between polarisations. r²SCAN misplaces the f levels of La, so the transitions from or to them are unreliable.", "The onsets share the error of HSE06's gap. In our tests on 56 compounds of Tl, Pb or Bi, HSE06 without spin–orbit coupling missed the measured gap by 0.5 eV on average, and was usually too wide.", "Coordinates of k are in the reciprocal axes of the conventional cell.", "The remaining notes are on the crystal's structure and ground state.", "With spin–orbit coupling a gap in r²SCAN is usually too narrow, so it needn't be nearer the real one than the gap without."], "caution": "Some of these results are doubtful; see the notes after them.", "structure": {"cell": {"a": 5.941, "b": 3.596, "c": 6.188, "beta": 110.05}, "sites": [["Na", "1a", 0, 0, 0], ["Na", "1f", 0, 0.5, 0.5], ["La", "1e", 0.5, 0.5, 0], ["Bi", "1g", 0.5, 0, 0.5], ["O", "2m", 0.2767, 0, 0.7576], ["O", "2n", 0.2704, 0.5, 0.2585]], "relaxed_in": "r²SCAN", "starting_structure": "a calculated one from the Alexandria database"}, "values": {"refractive_index_at_long_wavelengths": 2.11, "electronic_permittivity": 4.45, "refractive_index_at_589_nm": 2.19, "refractive_index_at_589_nm_by_polarisation": {"perpendicular to the bc plane": 2.08, "along b": 2.24, "along c": 2.25}, "birefringence_at_long_wavelengths": 0.156, "birefringence_at_589_nm": 0.174, "abbe_number": 18, "onset_of_direct_absorption_at_1_per_μm_eV": 3.29, "onset_above_band_gap_eV": 0.54, "onset_of_direct_absorption_at_10_per_μm_eV": 4.56, "direct_absorption_at_589_nm_per_μm": 0, "efficiency_of_an_ideal_solar_cell_0.5_μm_thick_by_direct_absorption_percent": 1.8}, "ground_state": {"method": "r²SCAN", "program": "dft", "energy_above_hull_meV_per_atom": 87, "magnetic_order": "none"}, "notes_on_the_results": {"notes": ["Every transition is moved up by 0.59 eV, which makes the least direct gap 3.25 eV, as in HSE06. The band gap in HSE06 is 2.76 eV, and without phonons nothing is absorbed between the two.", "The transition across r²SCAN's least direct gap, at the zone-boundary point k = (0, 0, 0.5), is allowed: its Kane energy 2|p|²/m is 1.31 eV, as a mean over polarisations.", "Some polarisation reaches 1 per μm at 3.25 eV, and at 4.31 eV all of them do, a spread of 1.06 eV. The first polarisation lies perpendicular to the ab plane and the last along b, 90° apart.", "Up to 10 eV, the mean ε₂, smoothed by 0.1 eV, has peaks of 6.2 at 5.2 eV, 8.8 at 6.8 eV and 3.7 at 8.7 eV.", "Sunlight (AM1.5G) offers 3.5 mA/cm² above the band gap of 2.76 eV, of which a film 500 nm thick on a mirror, with no reflection at its front, absorbs 0.8 by direct transitions. With only the radiative loss of a perfect absorber with that gap, a film's efficiency would be 1.8%. With so indirect a gap a real film also absorbs with a phonon's help, as silicon does, and could be far more efficient.", "Spin–orbit coupling, which is left out, narrows the least direct gap by 0.37 eV, and may move the onsets by as much. A solar cell's efficiency could be far from this one.", "The remaining notes are on the crystal's structure and ground state.", "Without spin–orbit coupling, a wide gap in r²SCAN of an oxide of Bi is typically within about 10% of the measured edge of absorption."]}, "run_times": {"this_property": ["HSE06 single point with band energies (8 atoms, 80 k-points, bands at 5 k-points): 15 s on 16 vCPUs (Intel Xeon).", "r²SCAN single point with independent-particle optics (8 atoms, 140 k-points, 70-point k-mesh for the optics, 73 bands, k·p interpolation between the k-points): 23 s on 4 vCPUs (Intel Xeon).", "r²SCAN single point with independent-particle optics (8 atoms, 140 k-points, 1 k-point for the optics, 26 empty bands): 9 s on 4 vCPUs (Intel Xeon).", "Together these used 6.1 vCPU-minutes."]}}